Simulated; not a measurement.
{"formula": "Sr4As2Se", "space_group": "Fd-3m", "property": "effective masses", "method": {"name": "r²SCAN+rVV10 without spin–orbit coupling or phonons, as the bare bands' conductivity masses, averaged over each edge's carriers at 300 K", "program": "The DFT code and BoltzTraP2 26.3.1", "known_error": "We have no test on bands as narrow as its holes', whose masses depend strongly on the functional, and whose real carriers often hop as small polarons, while in our tests the electrons' masses of 12 semiconductors were 8% off HSE06's."}, "notes": ["The distance to the next band is the least at one k-point, among the states within 0.1 eV of the edge.", "Spin–orbit coupling splits a degenerate valence top, and in our tests on nine cubic crystals made the holes' density-of-states mass 1.8 times lighter.", "The remaining notes are on the crystal's structure and ground state.", "The gap in r²SCAN+rVV10 is typically 20 to 30% too narrow, by our tests."], "values": {"electron_mass_mₑ": 0.37, "electron_density_of_states_mass_mₑ": 0.35, "effective_density_of_conduction_states_at_300_K_per_cm3": 5.2e+18, "conduction_bottom_at": "Γ", "distance_to_the_next_conduction_band_eV": 1.07, "hole_mass_mₑ": 4.0, "hole_density_of_states_mass_mₑ": 15, "effective_density_of_valence_states_at_300_K_per_cm3": 1.4e+21, "valence_top_at": "Γ", "distance_to_the_next_valence_band_eV": 0.0}, "structure": {"origin_choice": 2, "cell": {"a": 12.915}, "sites": [["Sr", "32e", 0.2375, 0.2375, 0.2375], ["As", "16c", 0, 0, 0], ["Se", "8b", 0.375, 0.375, 0.375]], "relaxed_in": "r²SCAN+rVV10", "starting_structure": "a calculated one from the Alexandria database"}, "ground_state": {"method": "r²SCAN+rVV10", "program": "dft", "energy_above_hull_meV_per_atom": 127, "magnetic_order": "none"}, "notes_on_the_results": {"notes": ["Three bands meet at the valence top, to within 5 meV."]}, "run_times": {"this_property": ["r²SCAN+rVV10 single point with band energies (14 atoms, 16 k-points, bands at 10 k-points): 17 s on 4 vCPUs (AMD EPYC).", "r²SCAN+rVV10 single point with band energies, 5 runs (14 atoms, 16 k-points): from 16 s (bands at 61 k-points) to 63 s (bands at 320 k-points) on 16 vCPUs (AMD EPYC), summing to 2.7 min.", "BoltzTraP2, band interpolation and Boltzmann transport (14 atoms, 7 bands, 316 irreducible k-points): 7 s on 4 vCPUs (AMD EPYC).", "Together these used 45 vCPU-minutes."]}}